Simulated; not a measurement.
{"formula": "MgTi2O5", "space_group": "Cmcm", "property": "an insulator's quasiparticle gap, as photoemission measures it", "method": {"name": "G₀W₀, starting from the crystal as relaxed in r²SCAN", "program": "dft", "settings": {"start": "PBE"}, "as_run": ["G₀W₀ from PBE, by the DFT code, on the structure that r²SCAN relaxed in the DFT code, with the screening's full dependence on frequency and without spin–orbit coupling or phonons."], "by_quantity": ["band gap, least direct gap: G₀W₀ from PBE"], "in_general": "One step of many-body perturbation theory corrects a starting functional's band edges for screened exchange and correlation. Excitons, phonons and spin–orbit coupling, which usually lower absorption edges, are left out. Started from r²SCAN it averaged 0.1 eV above 24 simple solids' measured gaps, and started from HSE06 0.3, scattering by 0.2. Those tests extrapolated the basis, where this calculation takes the DFT code's correction for it, and their errors needn't hold where compact d or f levels form a band edge. The DFT code calculates the quasiparticle levels. Our own scripts extrapolate them in k-points, apply the DFT code's correction for the incomplete basis, interpolate the corrections onto the crystal's denser bands, and for heavy atoms may estimate spin–orbit coupling from its effect in r²SCAN.", "caveats": ["One step of GW depends on its start. From PBE it usually leaves gaps too narrow, most with shallow filled d levels, or where it more than doubles PBE's gap.", "Real samples have Mg and Ti partly exchanged. This is the fully ordered structure."]}, "notes": ["G₀W₀ from PBE, by the DFT code, on the structure that r²SCAN relaxed in the DFT code, with the screening's full dependence on frequency and without spin–orbit coupling or phonons."], "caution": "Some of these results are doubtful; see the notes after them.", "values": {"band_gap_by_G₀W₀_from_PBE_in_eV": 4.71, "least_direct_gap_by_G₀W₀_from_PBE_in_eV": 4.76, "excess_of_the_least_direct_gap_over_the_band_gap_by_G₀W₀_from_PBE_in_eV": 0.05}, "structure": {"cell": {"a": 3.728, "b": 9.724, "c": 10.015}, "sites": [["Mg", "4c", 0, 0.196, 0.25], ["Ti", "8f", 0, 0.1328, 0.5672], ["O", "4c", 0, 0.7833, 0.25], ["O", "8f", 0, 0.0465, 0.113], ["O", "8f", 0, 0.3137, 0.0623]], "relaxed_in": "r²SCAN", "starting_structure": "a calculated one from the Materials Project"}, "notes_on_the_results": {"notes": ["Band gap by G₀W₀: 4.71 eV, indirect, from Γ to the zone-boundary point k = (0, 1, 0). The least direct gap is 4.76 eV, at Γ. Other k-points, in another valley or along a flat band, lie so near an edge in energy that whether the gap is direct is too close to tell. Taken at face value, the conduction band is 0.03 eV higher at a point near k = (0, 0.33, 0) than at the zone-boundary point k = (0, 1, 0). Here k is in the reciprocal axes of the conventional cell.", "In PBE, G₀W₀'s two edge states lie 2.86 eV apart. With bare exact exchange in place of PBE's exchange and correlation they would lie 16.0 eV apart, so screening takes back 11.3 eV. The quasiparticles' weights Z are 0.73 at the top and 0.73 at the bottom.", "Convergence: 24 k-points, with the screening and the empty bands cut off at 100 eV, give an unconverged 4.75 eV between the final edge states. Extrapolating the mesh, from 12 and 24 points, changes that by −0.01 eV. The DFT code's own correction for the incomplete basis, taken from two further runs on that finer mesh, one without it and one with it and with the program's own choice of bands and screening cutoff, changes those states' separation by −0.03 eV. The numerical error is about ±0.25 eV, mostly from the basis. That error's share from the basis isn't measured for this crystal, but is taken as 40% of the correction, and at least 0.25 eV.", "The compact d levels of Ti converge very slowly with the basis in GW, so where they form a band edge, the gap rests on the DFT code's correction for that basis, and may be off by a few tenths of an eV. But its accuracy isn't established for Ti, where the error may be larger."], "on_the_method": {"caveats": ["The compact d levels of Ti converge very slowly with the basis in GW, so where they form a band edge, the gap rests on the DFT code's correction for that basis, and may be off by a few tenths of an eV. But its accuracy isn't established for Ti, where the error may be larger.", "The numerical error is about ±0.25 eV, mostly from the basis. That error's share from the basis isn't measured for this crystal, but is taken as 40% of the correction, and at least 0.25 eV."], "uncertainty_of_the_calculation": {"band gap": "0.25 eV"}}}, "run_times": {"this_calculation": ["G₀W₀@PBE quasiparticle energies with their ground state, 2 runs (16 atoms, 476 bands, 100 eV screening cutoff): 4.8 min (12 k-points) and 16 min (24 k-points) on 4 vCPUs (AMD EPYC).", "G₀W₀@PBE quasiparticle energies without the basis correction, with their ground state (16 atoms, 24 k-points, 476 bands, 100 eV screening cutoff): 2.0 min on 4 vCPUs (Intel Xeon).", "G₀W₀@PBE quasiparticle energies with the basis correction, with their ground state (16 atoms, 24 k-points, 350 bands, 101 eV screening cutoff): 1.7 min on 4 vCPUs (Intel Xeon).", "r²SCAN single point with band energies (16 atoms, 48 k-points, bands at 9 k-points): 11 s on 4 vCPUs (AMD EPYC).", "Together these used 99 vCPU-minutes."]}}